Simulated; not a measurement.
{"formula": "Sr2SnO4", "space_group": "Cmce", "property": "point defect", "of": {"defect": "Sb on Sn's site"}, "method": {"name": "HSE06 supercell at one k-point, with the atoms held where r²SCAN left them after a search in PBEsol, and corrected for its size", "program": "VASP 6.6.1, with our DFT code for the band gap and the permittivities, and pydefect 0.10.1 for the correction", "known_error": "Twenty donors' levels were 0.13 eV from measured ones on average, but the eight deeper than 0.1 eV were 0.3 off and the worst 1.2."}, "notes": ["Charges from +1 to −1 were calculated, in a supercell of 84 atoms whose images lie 11.6 Å apart. There, at one mean-value k-point, away from Γ, VASP relaxed nine defect structures with PBEsol, and then, with r²SCAN, the best at each charge that the defect held. A relaxation stops, often at its first step in the second functional, once it is predicted to gain under 4 meV more in the first or 8 meV in the second, and that gain is counted. One that runs out of steps may have up to 50 meV left. The size correction (after Kumagai and Oba) uses a static permittivity of 11 to 28 by axis.", "VASP then ran HSE06 on three of the defect's structures and on the perfect cell, with the atoms held. Those are the states that were stable in r²SCAN or might become so, and the hybrid hasn't tested any other charge. The valence-band top is the perfect cell's highest level, moved by r²SCAN's step from its k-point to the true top, and the gap of 4.6 eV is HSE06's by our DFT code. These values leave out spin–orbit coupling, which hardly changes the ground state's gap.", "Only the nearest neighbours are listed, so longer bonds may be left out.", "The remaining notes are on the crystal's structure and ground state.", "The gap in r²SCAN is typically 20 to 30% too narrow, by our tests."], "caution": "Some of these results are doubtful; see the notes after them.", "structure": {"cell": {"a": 5.719, "b": 12.534, "c": 5.806}, "sites": [["Sr", "8f", 0, 0.1469, 0.4873], ["Sn", "4a", 0, 0, 0], ["O", "8e", 0.25, 0.4834, 0.25], ["O", "8f", 0, 0.1628, 0.0466]], "relaxed_in": "r²SCAN", "starting_structure": "a calculated one from the Materials Project"}, "values": {"host_band_gap_eV": 4.61, "stable_charges": null, "transition_levels": [{"charges": "+1/-1", "above_valence_band_eV": null, "below_conduction_band_eV": null}]}, "ground_state": {"method": "r²SCAN", "program": "our DFT code", "energy_above_hull_meV_per_atom": 0, "magnetic_order": "none"}, "notes_on_the_results": {"notes": ["As the Fermi level rises through the gap, the defect's charge seems to go from +1 to −1. (+1/−1) isn't settled: at a charge of 0, the study in r²SCAN, with self-interaction taken out, traps its electron, and the hybrid binds it less than that study does, and by under 0.6 eV if at all, on a structure from that study. Whatever that state's energy, the charges +1 and −1 cross 4.38 eV above the valence-band top and 0.23 eV below the conduction-band bottom, so the donor level is at least that deep. The charge of −1 may not be stable at all, since the state at a charge of 0 may lie lower.", "Counting from the valence-band top, the study from r²SCAN's energies, in the same gap, has (+1/0) at 3.98 eV. That study's energy at a charge of 0 isn't plain r²SCAN's, whose self-interaction tends to spread a carrier. The trapped electron's energy is taken from its orbital, as calculated in the same structure without that carrier. Not all of that study's levels are settled.", "At a charge of +1, it has 6 O at 1.99 Å, where Sn had 6 O at 2.05 Å. At a charge of −1, it has 6 O at 2.14 to 2.25 Å, where Sn had 6 O at 2.05 Å.", "With self-interaction taken out, the study in r²SCAN traps an electron 0.62 eV from the conduction-band bottom, at a charge of 0. Methods can differ by half an eV or more on such a carrier, even on one structure.", "These further numbers aren't settled. A state at a charge of 0 isn't counted, since a carrier is bound less than in r²SCAN with its self-interaction taken out. If it is counted, then by HSE06's own states, at +1, 0 and −1, the metastable (+1/0) lies 0.02 eV below the conduction-band bottom.", "No starting structure put a second electron into the first one's distortion, so a state with two may lie lower than any here, which would deepen its level or add one.", "HSE06 often makes so wide a gap too narrow, by a few tenths of an eV or, in the widest, by over 2 eV, so levels may lie further from one edge or both than is given, and one just inside the true gap may be missed.", "Another form of this crystal is 1 meV per atom lower, so this one may be unstable to a distortion that this supercell can't hold."]}, "run_times": {"this_property": ["Our DFT code, r²SCAN single point (14 atoms, 48 k-points): 7 s on 4 vCPUs (AMD EPYC).", "Our DFT code, HSE06 single point with band energies (14 atoms, 36 k-points, bands at 1 k-point): 25 s on 16 vCPUs (AMD EPYC).", "Our DFT code, r²SCAN single point with band energies (14 atoms, 90 k-points, bands at 4 k-points): 12 s on 4 vCPUs (AMD EPYC).", "Our DFT code, r²SCAN DFPT Γ-point phonons, permittivity and Born charges with their ground state (14 atoms, 48 k-points, further k-points of its own for the field's response): 28 s on 16 vCPUs (AMD EPYC).", "pydefect, finite-size charge corrections, 14 runs: 2 to 3 s each on 4 vCPUs, summing to 31 s.", "Its runs, timed or not, include those on the perfect crystal, and the semilocal search for the defect's structures."]}}